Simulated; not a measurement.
{"film": "amorphous HfSiO₄", "guest": "Cd", "charge": "+2", "method": "Plane-wave PAW DFT in our DFT code, at Γ, in fixed periodic cells with one added atom of the guest. Many starts were proposed by a learned potential, and r²SCAN found every structure here, with a cutoff of 330 eV, coarse grids and a held total spin. Energies are single points at those structures, with a free spin and the program's search for lower electronic states, in r²SCAN, r²SCAN+rVV10 and PBEsol at 570 eV, and in HSE06 and DD-PBE0 at 510 eV. (The cutoffs are smooth, and the program's warnings quote their upper ends, 10% higher.) Another method may prefer another site, spin or path than r²SCAN's. DD-PBE0 is PBE0 with 1/ε∞ of exact exchange, here 0.33. A full shell with a wide gap was tested for a magnetic state only in r²SCAN. There is no spin–orbit coupling, and no thermal or zero-point term. A cell's highest filled and lowest empty Kohn–Sham levels are given where they lie at the guest, shifted for its images, which can put them outside the gap.", "cells": "The film is modelled by 6 periodic cells, with no surface, which were chosen from 8 for a low energy, a wide gap and few dangling bonds. First the learned potential PET-MAD-S 1.6 quenched them from the melt at a median rate of about 70 K/ps, with springs to keep hot anions from pairing. r²SCAN, in an earlier build of our DFT code, then aged each by keeping whichever of over 100 local disturbances lowered it, and r²SCAN+rVV10 relaxed it to zero stress. This record uses 3 of them.", "check_against_measurements": "This film and charge haven't been checked. In the method's main check, which it missed, singly charged ions' barriers in SiO₂ and As₂Se₃ were about a quarter too low. Six looser comparisons were from 56% too low to 31% too high, and four disputed or doubtful measurements were missed by factors of 2 to 9.", "known_errors": "Cells' barriers scatter by a median 21% of their mean. A missed chain leaves a barrier too high, and a missed site too low. Searched twice as hard from another seed, 11 barriers under 2.8 eV moved by a mean of 7% (37% at worst). Higher ones are usually too high: 11 moved by a mean of 12% (39% at worst), mostly downwards. The RPA, at r²SCAN's structures, differed from 113 full shells' barriers by a mean of 4%, and VASP's r²SCAN from 14 barriers by 1%. In cells four times as large, 9 barriers at charge +1 moved by a mean of 1.4%, and 3 other saddles weren't found again. Real films have rarer and deeper traps, and other defects, than a few small cells do.", "film_alone": {"atoms_in_a_cell": {"Hf": 18, "O": 72, "Si": 18}, "density_g_per_cm3": 5.52, "r²SCAN_permittivity_at_Γ_as_a_median_of_three_cells": {"static": 8.7, "optical": 3.03}, "gap_at_Γ_eV": {"r²SCAN": 4.81, "r²SCAN+rVV10": 4.77, "PBEsol": 4.25, "HSE06": 5.96, "DD-PBE0": 7.52}}, "definitions": "A cell's barrier is the highest top on the lowest chain of hops found that takes the guest from its lowest site to a site at least 10 Å away, and counts from the lowest site. The search, in r²SCAN, pulled the guest from the low sites in many directions, ran elastic bands between some of them, converged the saddles that mattered, and relaxed to both sides of each. The other methods were run only at the first site and r²SCAN's one or two highest tops, so they can miss their own highest. It's that atom's own barrier, with no field and no other defect. The charge is the whole cell's, and the barrier has no correction for its images. The film's strain energy is that of its atoms as they stand, with the guest taken away, over the untouched film. Its lasting change compares the last site with the first, each emptied and relaxed. Two of the film's atoms count as bonded up to 0.33 Å over their covalent radii's sum, unless both are Si, Ge, B or P and they share two or more N, O or C neighbours. A bond is listed as broken or made only if their distance also changes by over 0.5 Å, and a metal's contacts with metals, Si or Ge aren't listed.", "this_charge's_mean_energy_over_the_stablest_at_mid-gap_eV": {"r²SCAN": 0.0, "HSE06": 0.0}, "mean_barrier_eV": {"r²SCAN": 2.08, "r²SCAN+rVV10": 2.09, "PBEsol": 1.8, "HSE06": 2.02, "DD-PBE0": 2.05}, "methods_spread_percent_of_r²SCAN's": 14, "methods_agree_on_the_cells'_order": true, "rates": {"about": "log₁₀ of the rate a second of such a move, from each method's mean barrier, with an assumed prefactor of 10¹³ a second, no field, and the film and the charge unchanged. An error of 0.2 eV is 1.5 powers of ten at 400 °C.", "100 °C": {"r²SCAN": -15.1, "r²SCAN+rVV10": -15.2, "PBEsol": -11.3, "HSE06": -14.3, "DD-PBE0": -14.7, "r²SCAN's_slowest_and_fastest_cells": [-20.8, -12.3]}, "400 °C": {"r²SCAN": -2.6, "r²SCAN+rVV10": -2.6, "PBEsol": -0.5, "HSE06": -2.1, "DD-PBE0": -2.3, "r²SCAN's_slowest_and_fastest_cells": [-5.7, -1.0]}}, "by_cell": {"cell 1": {"search": "231 pulls and 8 bands met 66 sites and 14 converged saddles, in 6,403 force calls, of which the last 3,639 gained little or nothing.", "barrier_eV": {"r²SCAN": 1.88, "r²SCAN+rVV10": 1.91, "PBEsol": 1.49, "HSE06": 1.71, "DD-PBE0": 1.77}, "r²SCAN": {"lowest_site": {"film's_bonds_changed": {"broken": {"Hf–O": 2}, "made": {"Hf–O": 3}}, "neighbours_Å": "O 2.22, O 2.29, O 2.43, O 2.44, O 2.50", "guest's_Bader_charge_e": 1.45, "cell's_moment_μB": 0, "lowest_empty_level": {"over_the_film's_valence_edge_eV": 3.39, "share_on_the_guest": 0.41}, "film's_strain_energy_eV": 1.51, "atoms_within_3.6_Å_of_the_guest_xyz": "O 2.01 -0.78 -0.52; O 0.45 1.04 1.99; O 0.35 -2.06 1.24; O 0.04 0.06 -2.44; O -2.39 -0.71 0.26; O 1.06 2.48 -0.95; O -2.17 1.02 -1.62; Si -1.19 1.07 -2.91; Si -0.55 2.40 2.26; Si -3.25 0.04 -0.94; Hf 2.39 -2.31 0.85; Si 1.76 0.56 2.92; O -2.06 2.15 1.77; Si 3.29 -0.03 -1.24; O 2.67 -0.66 2.24; Si 0.14 -1.39 -3.26"}, "highest_top": {"distance_from_the_lowest_site_Å": 9.2, "film's_bonds_changed_since_then": {"broken": {"Hf–O": 3}, "made": {"Hf–O": 2, "Si–O": 2}}, "neighbours_Å": "O 2.21, O 2.24, O 2.51, O 2.52", "guest's_Bader_charge_e": 1.46, "cell's_moment_μB": 0, "lowest_empty_level": {"over_the_film's_valence_edge_eV": 2.29, "share_on_the_guest": 0.53}, "film's_strain_energy_eV": 1.95, "atoms_within_3.6_Å_of_the_guest_xyz": "O -2.09 -0.71 0.12; O 0.49 1.01 -1.94; O -1.16 0.33 2.20; O 1.48 -2.03 -0.20; O 2.54 0.06 -0.94; Si -2.21 -1.03 1.84; Si 2.87 -1.18 0.04; Si 1.89 0.20 -2.47; Si -0.73 1.68 -2.84; O 2.88 -0.90 1.62; O -0.57 -3.39 0.24"}, "hops": [{"top_eV": 1.01, "top_is": "the highest point of a pull or a band, as no saddle converged", "neighbours_at_the_top_Å": "O 2.06, O 2.23, O 2.37, O 2.46, O 2.61", "next_site_eV": -0.03, "neighbours_there_Å": "O 2.17, O 2.24, O 2.28, O 2.35", "guest_moves_Å": 0.7, "film's_largest_move_Å": 0.3}, {"top_eV": 1.01, "neighbours_at_the_top_Å": "O 2.14, O 2.16, O 2.31, O 2.57, O 2.66", "next_site_eV": 0.28, "neighbours_there_Å": "O 2.23, O 2.24, O 2.29, O 2.33, O 2.52, O 2.66", "guest_moves_Å": 5.2, "film's_largest_move_Å": 0.9, "lesser_sites_passed": 1}, {"top_eV": 1.75, "neighbours_at_the_top_Å": "O 2.09, O 2.14, O 2.14, O 2.57, O 2.66", "next_site_eV": 0.62, "neighbours_there_Å": "O 2.27, O 2.34, O 2.36, O 2.41, O 2.42, O 2.54", "guest_moves_Å": 5.2, "film's_largest_move_Å": 1.1, "lesser_sites_passed": 4}, {"top_eV": 1.88, "neighbours_at_the_top_Å": "O 2.21, O 2.24, O 2.51, O 2.52", "next_site_eV": 1.1, "neighbours_there_Å": "O 2.29, O 2.35, O 2.38, O 2.56", "guest_moves_Å": 4.0, "film's_largest_move_Å": 0.5, "lesser_sites_passed": 1}], "film's_bonds_changed_at_the_end": {"broken": {"Hf–O": 3}, "made": {"Hf–O": 2}}, "lasting_change_in_the_film_eV": 0.0}}, "cell 2": {"search": "267 pulls and 9 bands met 56 sites and 22 converged saddles, in 7,229 force calls, of which the last 3,835 gained little or nothing.", "barrier_eV": {"r²SCAN": 1.88, "r²SCAN+rVV10": 1.87, "PBEsol": 1.66, "HSE06": 1.85, "DD-PBE0": 1.85}, "r²SCAN": {"lowest_site": {"film's_bonds_changed": {"broken": {"Hf–O": 3}, "made": {"Hf–O": 2}}, "neighbours_Å": "O 2.24, O 2.33, O 2.34, O 2.37, O 2.56, O 2.58", "guest's_Bader_charge_e": 1.42, "cell's_moment_μB": 0, "lowest_empty_level": {"over_the_film's_valence_edge_eV": 3.69, "share_on_the_guest": 0.35}, "film's_strain_energy_eV": 2.08, "atoms_within_3.6_Å_of_the_guest_xyz": "O -1.90 -0.36 1.13; O -1.28 1.87 -0.55; O 1.73 1.31 -0.88; O 1.48 -0.88 1.62; O -0.28 0.49 -2.50; O -1.28 -1.89 -1.21; Si -1.51 1.58 -2.13; Si 0.98 -2.36 2.14; Hf -3.04 1.36 0.40; Si 2.84 2.09 0.06; Si 3.06 -0.35 1.81; O 3.07 1.19 1.40"}, "highest_top": {"distance_from_the_lowest_site_Å": 7.4, "film's_bonds_changed_since_then": {"broken": {"Hf–O": 2}, "made": {"Hf–O": 2}}, "neighbours_Å": "O 2.09, O 2.23, O 2.33, O 2.48, O 2.53", "guest's_Bader_charge_e": 1.33, "cell's_moment_μB": 0, "lowest_empty_level": {"over_the_film's_valence_edge_eV": 3.39, "share_on_the_guest": 0.3}, "film's_strain_energy_eV": 2.31, "atoms_within_3.6_Å_of_the_guest_xyz": "O 1.62 -1.17 0.63; O 0.50 -0.66 -2.06; O -1.74 1.55 0.02; O 0.45 2.13 1.18; O -1.32 0.35 2.13; Si -1.13 1.85 1.50; O -2.14 -0.63 -1.72; O 0.00 2.09 -2.00; Hf -0.88 0.46 -2.76; Hf 1.84 -2.19 -1.08; O 0.92 -0.02 3.19; Si -0.56 -0.61 3.25; O -0.54 -2.16 2.82"}, "hops": [{"top_eV": 1.31, "neighbours_at_the_top_Å": "O 2.18, O 2.21, O 2.34, O 2.59", "next_site_eV": 0.47, "neighbours_there_Å": "O 2.18, O 2.25, O 2.29, O 2.32, O 2.52", "guest_moves_Å": 4.6, "film's_largest_move_Å": 1.0, "lesser_sites_passed": 1}, {"top_eV": 1.16, "neighbours_at_the_top_Å": "O 2.21, O 2.23, O 2.29", "next_site_eV": 0.69, "neighbours_there_Å": "O 2.29, O 2.31, O 2.33, O 2.40, O 2.41, O 2.42", "guest_moves_Å": 4.0, "film's_largest_move_Å": 0.6, "lesser_sites_passed": 1}, {"top_eV": 1.72, "neighbours_at_the_top_Å": "O 2.12, O 2.13, O 2.23, O 2.27, O 2.35", "next_site_eV": 0.99, "neighbours_there_Å": "O 2.26, O 2.27, O 2.38, O 2.40, O 2.53", "guest_moves_Å": 3.6, "film's_largest_move_Å": 0.8, "lesser_sites_passed": 1}, {"top_eV": 1.88, "neighbours_at_the_top_Å": "O 2.09, O 2.23, O 2.33, O 2.48, O 2.53", "next_site_eV": 0.16, "neighbours_there_Å": "O 2.33, O 2.36, O 2.43, O 2.44, O 2.58, O 2.60", "guest_moves_Å": 4.0, "film's_largest_move_Å": 0.5}, {"top_eV": 0.61, "top_is": "the highest point of a pull or a band, as no saddle converged", "neighbours_at_the_top_Å": "O 2.31, O 2.31, O 2.47, O 2.48, O 2.56", "next_site_eV": 0.41, "neighbours_there_Å": "O 2.29, O 2.29, O 2.43, O 2.51, O 2.56, O 2.69", "guest_moves_Å": 0.1, "film's_largest_move_Å": 0.6}, {"top_eV": 0.68, "neighbours_at_the_top_Å": "O 2.12, O 2.23, O 2.25, O 2.39", "next_site_eV": 0.43, "neighbours_there_Å": "O 2.15, O 2.36, O 2.39, O 2.42, O 2.44", "guest_moves_Å": 2.6, "film's_largest_move_Å": 0.6}], "film's_bonds_changed_at_the_end": "none", "lasting_change_in_the_film_eV": 0.0}}, "cell 3": {"search": "176 pulls and 4 bands met 37 sites and 13 converged saddles, in 5,089 force calls, of which the last 3,790 gained little or nothing.", "barrier_eV": {"r²SCAN": 2.5, "r²SCAN+rVV10": 2.47, "PBEsol": 2.25, "HSE06": 2.51, "DD-PBE0": 2.54}, "r²SCAN": {"lowest_site": {"film's_bonds_changed": "none", "neighbours_Å": "O 2.19, O 2.21, O 2.35, O 2.52, O 2.62", "guest's_Bader_charge_e": 1.42, "cell's_moment_μB": 0, "lowest_empty_level": {"over_the_film's_valence_edge_eV": 3.8, "share_on_the_guest": 0.36}, "film's_strain_energy_eV": 1.88, "atoms_within_3.6_Å_of_the_guest_xyz": "O -0.43 0.71 -2.03; O -0.42 -0.80 2.01; O 2.04 -1.17 -0.10; O 0.06 -1.99 -1.55; O -2.19 1.16 0.86; O 0.37 2.75 -0.75; O 0.27 1.97 2.08; Si 1.64 -2.27 -1.27; Hf -1.30 1.01 2.64; Si -0.02 2.27 -2.26; Hf -0.96 -1.14 -3.06; Si 0.47 -1.21 3.33"}, "highest_top": {"distance_from_the_lowest_site_Å": 6.9, "film's_bonds_changed_since_then": {"broken": {"Hf–O": 1}, "made": {"Hf–O": 1}}, "neighbours_Å": "O 2.08, O 2.08, O 2.29, O 2.54", "guest's_Bader_charge_e": 1.31, "cell's_moment_μB": 0, "lowest_empty_level": {"over_the_film's_valence_edge_eV": 3.39, "share_on_the_guest": 0.36}, "film's_strain_energy_eV": 3.16, "atoms_within_3.6_Å_of_the_guest_xyz": "O 1.10 0.22 1.75; O -1.25 1.13 -1.23; O 0.49 -1.58 -1.58; O 1.33 1.00 -1.92; O 1.87 -1.99 0.61; Hf -0.16 0.06 -2.85; Si 2.44 -0.66 1.33; O -1.77 -0.12 2.60; Si 1.60 -2.62 -0.89; O 3.19 0.16 0.19; Hf -0.26 1.00 3.06; Si -2.66 1.78 -0.72; O -3.39 0.66 0.19"}, "hops": [{"top_eV": 0.58, "neighbours_at_the_top_Å": "O 2.19, O 2.20, O 2.35, O 2.56, O 2.63", "next_site_eV": 0.21, "neighbours_there_Å": "O 2.20, O 2.22, O 2.23, O 2.37", "guest_moves_Å": 2.3, "film's_largest_move_Å": 1.0}, {"top_eV": 0.88, "neighbours_at_the_top_Å": "O 2.07, O 2.10, O 2.19", "next_site_eV": 0.03, "neighbours_there_Å": "O 2.21, O 2.26, O 2.28, O 2.38, O 2.54", "guest_moves_Å": 3.4, "film's_largest_move_Å": 0.9}, {"top_eV": 2.5, "neighbours_at_the_top_Å": "O 2.08, O 2.08, O 2.29, O 2.54", "next_site_eV": 1.01, "neighbours_there_Å": "O 2.22, O 2.26, O 2.29, O 2.41, O 2.67", "guest_moves_Å": 4.4, "film's_largest_move_Å": 0.6}, {"top_eV": 1.29, "neighbours_at_the_top_Å": "O 2.23, O 2.31, O 2.38, O 2.38", "next_site_eV": 1.0, "neighbours_there_Å": "O 2.27, O 2.29, O 2.40, O 2.41, O 2.47", "guest_moves_Å": 0.5, "film's_largest_move_Å": 1.3}, {"top_eV": 1.18, "neighbours_at_the_top_Å": "O 2.18, O 2.20, O 2.30", "next_site_eV": 0.82, "neighbours_there_Å": "O 2.21, O 2.21, O 2.23, O 2.41, O 2.66", "guest_moves_Å": 1.9, "film's_largest_move_Å": 0.9}], "film's_bonds_changed_at_the_end": {"broken": {"Hf–O": 2}, "made": {"Hf–O": 1}}, "lasting_change_in_the_film_eV": 0.0}}}, "run_times": ["further relaxations at one charge, in r²SCAN at the searches' cutoff, in our DFT code, 3 runs (109 atoms): 74 to 82 s each on one H100.", "a stretch of the search for hops, in r²SCAN at the searches' cutoff, in our DFT code, 3 runs (109 atoms): 613 to 943 s each on one H100.", "single points in r²SCAN, with the search for lower states, in our DFT code, 9 runs (108 to 109 atoms): 298 to 1,032 s each on 8 vCPUs (AMD EPYC 9755).", "single points in r²SCAN, then r²SCAN+rVV10, then PBEsol, with the search for lower states, in our DFT code, 8 runs (109 atoms): 172 to 233 s each on 8 vCPUs (AMD EPYC 9755).", "single points in HSE06, then DD-PBE0, with the search for lower states, in our DFT code, 8 runs (109 atoms): 17 to 30 s each on one H100.", "relaxations of the film with the guest taken out, in r²SCAN at the searches' cutoff, in our DFT code, 3 runs (108 atoms): 232 to 645 s each on 4 vCPUs (AMD EPYC 9755)."]}